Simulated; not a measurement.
{"formula": "Cs3Rb3MgCl8", "space_group": "R-3m", "property": "band gap", "method": {"name": "HSE06, without phonons or spin–orbit coupling, but for the values that name the coupling", "program": "dft"}, "notes": ["Coordinates of k are in the reciprocal axes of the conventional cell."], "values": {"band_gap_eV": 5.66, "gap_type": "indirect", "valence_top_at": "zone-boundary point k = (0, 0.5, 1)", "conduction_bottom_at": "Γ", "least_direct_gap_eV": 5.71, "least_direct_gap_at": "Γ", "band_gap_with_spin_orbit_eV": 5.64}, "structure": {"cell": {"a": 9.154, "c": 23.53}, "sites": [["Cs", "9d", 0.5, 0, 0.5], ["Rb", "9e", 0.5, 0, 0], ["Mg", "3a", 0, 0, 0], ["Cl", "6c", 0, 0, 0.256], ["Cl", "18h", 0.1329, 0.8671, 0.0625]], "relaxed_in": "r²SCAN+rVV10", "starting_structure": "a calculated one from the Alexandria database"}, "ground_state": {"method": "r²SCAN+rVV10", "program": "dft", "energy_above_hull_meV_per_atom": 60, "band_gap_eV": 4.85, "magnetic_order": "none"}, "notes_on_the_results": {"notes": ["The gap with spin–orbit coupling is HSE06's, less the 0.02 eV that the coupling takes from the gap in r²SCAN on this structure."], "on_the_method": {"known_error": "In our tests on ten ionic halides to which it gave 4 to 6 eV, HSE06 was 1.1 to 2.6 eV narrower than the measured band gap."}}, "run_times": {"this_property": ["HSE06 single point (15 atoms, 2×2×2 k-mesh): 11 s on 16 vCPUs (Intel Xeon).", "r²SCAN single point, 2 runs (15 atoms): 11 s (16 k-points) and 18 s (4×4×4 k-mesh) on 4 vCPUs (Intel Xeon).", "r²SCAN single point with band energies (15 atoms, 16 k-points, bands at 30 k-points): 12 s on 16 vCPUs (Intel Xeon).", "r²SCAN single point with band energies (15 atoms, 16 k-points, bands at 20 k-points): 19 s on 4 vCPUs (Intel Xeon).", "r²SCAN+SOC single point with band energies (15 atoms, 16 k-points, with a search for the band edges over many further k-points): 13 s on 16 vCPUs (Intel Xeon).", "Together these used 13 vCPU-minutes.", "Of these, the runs added for a study of the band edges with spin–orbit coupling (methods run: r²SCAN, r²SCAN+SOC) used 9.9 vCPU-minutes.", "A calculation may also rest on runs that weren't added for it."]}}